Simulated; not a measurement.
{"material": "W(110) on WB(110) (α-MoB structure)", "family": "metal films on borides", "design": {"metal": "W(110)", "substrate": "WB(110)"}, "interface": "W(110) on WB(110) (α-MoB structure)", "metal_structure": "bcc", "model": "A clean film on a clean face, at 0 K. It is strained to a common cell with at least six of its atoms to a layer, and never to a smaller one or a multiple of that, even where the two lattices match, so it usually meets the face at many different sites. The work of adhesion is the work to part them, or twice the metal's surface energy if that is less. The contact angle follows from it by the Young–Dupré equation.", "method": "r²SCAN+rVV10 with PAW at 450 eV, in the DFT code. The learned potential PET-MAD searched for the face's reconstruction and the film's placing, and DFT relaxed the lowest that it found, with the ceramic's lower half held and the film's outer layers rigid. There is no dipole correction. Each material's crystal and surface energy, and an insulator's band edges, were calculated once beforehand, and aren't among this design's timed runs.", "check_against_measurements": {"summary": "The work of adhesion was compared with published wetting, mostly read at second hand (Samsonov 1973, Passerone 2006 and 2007, and others). Nearly all is of liquid drops, whose works were divided by 0.78, the median ratio of the liquids' measured tensions to the calculated surface energies. On 18 pairs, changes were 1.21 J/m² off, against 1.36 for predicting none. All 18 were calculated to wet fully, though 13 were measured at over 90°, perhaps on oxidised faces. Each value is then twice the metal's surface energy, whatever the substrate. With one disputed pair, Cu on TiB₂, the method is no better than predicting no change. The height is unchecked. Those pairs are all on TiB₂, ZrB₂ and HfB₂, so the other borides are unchecked, as are films of Sb, Bi and compounds.", "properties": {"work of adhesion": {"bar": "missed, with an error in a change of 1.21 J/m² where at most 0.45 was allowed, and 55% of signs right where 80% were needed", "least_change_taken_as_resolved": "1.3 J/m²"}}}, "known_limit": "The work to part is the strained film's, while the metal's surface energy is the unstrained one. The contact angle, the cap on the work of adhesion and any interface energy therefore mix the two, and may be biased where the strain changes the film's area by over 5%, as it does in this cell. The size of that bias wasn't calculated.", "work_of_adhesion_J_per_m2": 4.8, "work_to_part_J_per_m2": 4.8, "work_to_part_before_sides_relax_J_per_m2": 5.76, "work_to_part_by_PET_MAD_J_per_m2": 4.29, "given_back_as_sides_relax_J_per_m2": {"film": 0.28, "ceramic": 0.68}, "contact_angle_degrees": 77, "metal_surface_energy_J_per_m2": 3.91, "ceramic_surface_energy_mean_of_both_faces_J_per_m2": 2.87, "first_layer_above_highest_ceramic_atom_angstrom": 1.76, "first_layer_to_nearest_ceramic_atom": {"W–W": {"least_angstrom": 2.59, "mean_angstrom": 2.8, "film_atoms": 15, "film_atoms_near_the_least": 11, "near_means_within_angstrom": 0.35}, "W–B": {"least_angstrom": 2.18, "mean_angstrom": 2.49, "film_atoms": 15, "film_atoms_near_the_least": 10, "near_means_within_angstrom": 0.35}}, "in_the_top_angstrom_of_a_cell_of_the_bare_face": "4 B and 2 W", "area_angstrom2": 111.8, "film_principal_strains": [0.0672, -0.0119], "angle_as_laid_between_film_shortest_in_plane_bond_and_face_shortest_repeat_degrees": 37.4, "k_mesh": [3, 2, 1], "crystals": ["WB is indexed in I41/amd, with a = 3.124 Å, c = 16.869 Å, as DFT relaxed it. It started from the Crystallography Open Database's entry 9008954, which PET-MAD relaxed first."], "structure_relaxed_by_PET_MAD": {"cell_angstrom": [[-7.6, -4.273, 0.0], [3.357, -12.82, 0.0], [0.0, 0.0, 27.345]], "elements": ["W", "W", "W", "W", "W", "W", "B", "B", "B", "B", "B", "B", "W", "W", "W", "W", "W", "W", "B", "B", "B", "B", "B", "B", "W", "W", "W", "W", "W", "W", "B", "B", "B", "B", "B", "B", "W", "W", "W", "W", "W", "W", "B", "B", "B", "B", "B", "B", "W", "W", "W", "W", "W", "W", "B", "B", "B", "B", "B", "B", "W", "W", "W", "W", "W", "W", "B", "B", "B", "B", "B", "B", "W", "W", "W", "W", "W", "W", "B", "B", "B", "B", "B", "B", "W", "W", "W", "W", "W", "W", "B", "B", "B", "B", "B", "B", "W", "W", "W", "W", "W", "W", "W", "W", "W", "W", "W", "W", "W", "W", "W", "W", "W", "W", "W", "W", "W", "W", "W", "W", "W", "W", "W", "W", "W", "W", "W", "W", "W", "W", "W", "W", "W", "W", "W", "W", "W", "W", "W", "W", "W", "W", "W", "W", "W", "W", "W", "W", "W", "W", "W", "W", "W", "W", "W", "W"], "positions_angstrom": [[-5.935, -7.26, 5.686], [-3.696, -15.806, 5.686], [-4.816, -11.533, 5.686], [0.576, -5.558, 5.686], [-0.543, -1.284, 5.686], [1.695, -9.831, 5.686], [0.489, -7.843, 5.5], [-0.63, -3.57, 5.5], [1.608, -12.117, 5.5], [-5.848, -4.975, 5.501], [-3.61, -13.522, 5.501], [-4.729, -9.248, 5.501], [-3.293, -7.702, 6.635], [-4.412, -3.428, 6.635], [-2.174, -11.975, 6.635], [-2.068, -5.117, 6.636], [0.171, -13.663, 6.636], [-0.948, -9.39, 6.636], [-1.029, -7.15, 6.113], [-2.148, -2.877, 6.113], [0.09, -11.424, 6.113], [-4.326, -5.667, 6.105], [-2.088, -14.214, 6.105], [-3.207, -9.94, 6.105], [-6.496, -5.141, 7.755], [-4.258, -13.688, 7.755], [-5.376, -9.415, 7.755], [1.133, -7.679, 7.755], [0.014, -3.406, 7.755], [2.252, -11.952, 7.755], [-0.125, -5.741, 7.761], [-1.244, -1.468, 7.761], [0.994, -10.014, 7.761], [-5.237, -7.08, 7.761], [-2.999, -15.626, 7.761], [-4.118, -11.353, 7.761], [-3.826, -5.568, 8.805], [-1.588, -14.115, 8.805], [-2.707, -9.842, 8.805], [-1.536, -7.252, 8.805], [-2.655, -2.978, 8.805], [-0.417, -11.525, 8.805], [-1.43, -4.941, 8.805], [0.808, -13.488, 8.805], [-0.311, -9.214, 8.805], [-3.932, -7.879, 8.805], [-5.05, -3.606, 8.805], [-2.812, -12.152, 8.805], [-5.906, -7.276, 9.973], [-3.664, -15.811, 9.958], [-4.779, -11.53, 9.938], [0.551, -5.563, 9.945], [-0.57, -1.289, 9.958], [1.664, -9.824, 9.94], [0.413, -7.868, 9.929], [-0.665, -3.62, 9.995], [1.561, -12.141, 9.96], [-5.809, -4.955, 9.989], [-3.564, -13.478, 9.968], [-4.674, -9.24, 9.99], [-3.268, -7.698, 10.989], [-4.413, -3.411, 11.051], [-2.142, -11.952, 10.998], [-2.106, -5.126, 10.998], [0.133, -13.672, 10.961], [-0.966, -9.402, 10.997], [-0.879, -7.07, 10.96], [-1.94, -2.804, 11.013], [0.28, -11.335, 10.994], [-4.529, -5.746, 11.02], [-2.292, -14.286, 11.006], [-3.375, -10.019, 10.996], [-6.476, -5.137, 12.246], [-4.24, -13.625, 12.155], [-5.332, -9.481, 12.244], [1.076, -7.651, 12.087], [0.011, -3.506, 12.234], [2.243, -11.949, 12.139], [0.277, -5.636, 13.404], [-1.149, -1.463, 12.272], [1.061, -9.977, 12.273], [-5.289, -7.126, 12.27], [-3.066, -15.641, 12.344], [-4.686, -11.728, 13.432], [-3.759, -5.614, 13.118], [-1.627, -14.044, 13.133], [-2.617, -9.789, 13.099], [-1.444, -7.282, 13.111], [-2.699, -2.908, 13.106], [-0.428, -11.541, 13.097], [-1.438, -4.913, 13.277], [0.867, -13.497, 13.112], [-0.136, -9.214, 13.348], [-4.025, -7.884, 13.236], [-5.08, -3.642, 13.44], [-2.926, -12.097, 13.372], [-4.795, -19.724, 15.101], [-2.341, -18.277, 15.176], [-4.463, -16.652, 15.092], [-6.548, -14.831, 15.122], [0.21, -16.963, 15.358], [-1.938, -15.252, 15.381], [-4.045, -13.442, 15.079], [-6.491, -11.732, 14.937], [0.533, -13.752, 15.26], [-1.666, -12.088, 15.357], [-3.95, -10.456, 15.206], [-2.729, -21.444, 15.054], [-1.28, -8.994, 15.342], [-0.157, -20.128, 15.301], [-5.285, -22.913, 15.333], [-5.002, -21.3, 17.395], [-2.508, -19.919, 17.384], [-4.685, -18.186, 17.348], [-6.841, -16.436, 17.383], [0.02, -18.513, 17.466], [-2.171, -16.812, 17.448], [-4.334, -15.072, 17.373], [-6.491, -13.338, 17.352], [0.399, -15.342, 17.453], [-1.814, -13.646, 17.48], [-4.048, -11.955, 17.394], [-6.216, -10.219, 17.342], [-1.469, -10.511, 17.469], [-3.704, -8.842, 17.425], [-1.119, -7.388, 17.454], [-4.859, -19.771, 19.61], [-2.326, -18.347, 19.61], [-4.517, -16.637, 19.61], [-6.708, -14.928, 19.61], [0.208, -16.922, 19.61], [-1.984, -15.213, 19.61], [-4.175, -13.504, 19.61], [-6.366, -11.794, 19.61], [0.55, -13.788, 19.61], [-1.642, -12.079, 19.61], [-3.833, -10.37, 19.61], [-2.668, -21.48, 19.61], [-1.3, -8.945, 19.61], [-0.134, -20.056, 19.61], [-5.201, -22.905, 19.61], [-5.03, -21.338, 21.845], [-2.497, -19.914, 21.845], [-4.688, -18.204, 21.845], [-6.879, -16.495, 21.845], [0.037, -18.489, 21.845], [-2.155, -16.78, 21.845], [-4.346, -15.07, 21.845], [-6.538, -13.361, 21.845], [0.378, -15.355, 21.845], [-1.813, -13.646, 21.845], [-4.004, -11.937, 21.845], [-6.196, -10.227, 21.845], [-1.471, -10.512, 21.845], [-3.662, -8.803, 21.845], [-1.129, -7.378, 21.845]]}, "structure_relaxed_by_DFT": {"cell_angstrom": [[-7.6, -4.273, 0.0], [3.357, -12.82, 0.0], [0.0, 0.0, 27.345]], "elements": ["W", "W", "W", "W", "W", "W", "B", "B", "B", "B", "B", "B", "W", "W", "W", "W", "W", "W", "B", "B", "B", "B", "B", "B", "W", "W", "W", "W", "W", "W", "B", "B", "B", "B", "B", "B", "W", "W", "W", "W", "W", "W", "B", "B", "B", "B", "B", "B", "W", "W", "W", "W", "W", "W", "B", "B", "B", "B", "B", "B", "W", "W", "W", "W", "W", "W", "B", "B", "B", "B", "B", "B", "W", "W", "W", "W", "W", "W", "B", "B", "B", "B", "B", "B", "W", "W", "W", "W", "W", "W", "B", "B", "B", "B", "B", "B", "W", "W", "W", "W", "W", "W", "W", "W", "W", "W", "W", "W", "W", "W", "W", "W", "W", "W", "W", "W", "W", "W", "W", "W", "W", "W", "W", "W", "W", "W", "W", "W", "W", "W", "W", "W", "W", "W", "W", "W", "W", "W", "W", "W", "W", "W", "W", "W", "W", "W", "W", "W", "W", "W", "W", "W", "W", "W", "W", "W"], "positions_angstrom": [[-5.935, -7.26, 5.686], [-3.696, -15.806, 5.686], [-4.816, -11.533, 5.686], [0.576, -5.558, 5.686], [-0.543, -1.284, 5.686], [1.695, -9.831, 5.686], [0.489, -7.843, 5.5], [-0.63, -3.57, 5.5], [1.608, -12.117, 5.5], [-5.848, -4.975, 5.501], [-3.61, -13.522, 5.501], [-4.729, -9.248, 5.501], [-3.293, -7.702, 6.635], [-4.412, -3.428, 6.635], [-2.174, -11.975, 6.635], [-2.068, -5.117, 6.636], [0.171, -13.663, 6.636], [-0.948, -9.39, 6.636], [-1.029, -7.15, 6.113], [-2.148, -2.877, 6.113], [0.09, -11.424, 6.113], [-4.326, -5.667, 6.105], [-2.088, -14.214, 6.105], [-3.207, -9.94, 6.105], [-6.496, -5.141, 7.755], [-4.258, -13.688, 7.755], [-5.376, -9.415, 7.755], [1.133, -7.679, 7.755], [0.014, -3.406, 7.755], [2.252, -11.952, 7.755], [-0.125, -5.741, 7.761], [-1.244, -1.468, 7.761], [0.994, -10.014, 7.761], [-5.237, -7.08, 7.761], [-2.999, -15.626, 7.761], [-4.118, -11.353, 7.761], [-3.826, -5.568, 8.805], [-1.588, -14.115, 8.805], [-2.707, -9.842, 8.805], [-1.536, -7.252, 8.805], [-2.655, -2.978, 8.805], [-0.417, -11.525, 8.805], [-1.43, -4.941, 8.805], [0.808, -13.488, 8.805], [-0.311, -9.214, 8.805], [-3.932, -7.879, 8.805], [-5.05, -3.606, 8.805], [-2.812, -12.152, 8.805], [-5.917, -7.277, 9.959], [-3.669, -15.808, 9.946], [-4.787, -11.527, 9.934], [0.563, -5.567, 9.944], [-0.565, -1.293, 9.949], [1.674, -9.818, 9.931], [0.428, -7.86, 9.93], [-0.662, -3.62, 9.995], [1.567, -12.138, 9.958], [-5.808, -4.956, 9.98], [-3.565, -13.476, 9.971], [-4.686, -9.243, 9.988], [-3.263, -7.709, 11.001], [-4.399, -3.414, 11.034], [-2.128, -11.947, 11.003], [-2.111, -5.114, 11.008], [0.132, -13.664, 10.968], [-0.978, -9.398, 10.994], [-0.879, -7.06, 10.953], [-1.95, -2.804, 10.99], [0.28, -11.327, 10.978], [-4.527, -5.744, 10.994], [-2.279, -14.287, 10.981], [-3.375, -10.022, 10.987], [-6.465, -5.11, 12.204], [-4.231, -13.61, 12.126], [-5.353, -9.452, 12.224], [1.074, -7.669, 12.092], [0.001, -3.488, 12.209], [2.243, -11.947, 12.127], [0.301, -5.649, 13.402], [-1.135, -1.469, 12.274], [1.062, -9.993, 12.256], [-5.289, -7.096, 12.227], [-3.072, -15.622, 12.336], [-4.663, -11.683, 13.382], [-3.767, -5.61, 13.093], [-1.608, -14.038, 13.106], [-2.628, -9.812, 13.097], [-1.49, -7.28, 13.078], [-2.711, -2.917, 13.09], [-0.436, -11.548, 13.092], [-1.45, -4.901, 13.282], [0.9, -13.482, 13.13], [-0.123, -9.214, 13.347], [-4.098, -7.883, 13.267], [-5.12, -3.665, 13.441], [-2.918, -12.115, 13.339], [-4.802, -19.756, 15.111], [-2.347, -18.323, 15.176], [-4.482, -16.672, 15.116], [-6.568, -14.88, 15.166], [0.223, -17.001, 15.33], [-1.949, -15.272, 15.36], [-4.069, -13.497, 15.062], [-6.486, -11.794, 14.921], [0.526, -13.789, 15.26], [-1.663, -12.109, 15.334], [-3.945, -10.463, 15.234], [-2.688, -21.467, 15.046], [-1.294, -9.023, 15.317], [-0.147, -20.124, 15.299], [-5.259, -22.948, 15.322], [-4.991, -21.324, 17.37], [-2.497, -19.941, 17.373], [-4.685, -18.22, 17.346], [-6.85, -16.478, 17.37], [0.029, -18.536, 17.447], [-2.168, -16.843, 17.417], [-4.332, -15.103, 17.351], [-6.495, -13.369, 17.335], [0.4, -15.371, 17.43], [-1.82, -13.673, 17.451], [-4.04, -11.978, 17.378], [-6.212, -10.247, 17.32], [-1.471, -10.537, 17.441], [-3.693, -8.853, 17.406], [-1.106, -7.417, 17.426], [-4.857, -19.797, 19.583], [-2.323, -18.372, 19.583], [-4.515, -16.663, 19.583], [-6.706, -14.954, 19.583], [0.21, -16.948, 19.583], [-1.982, -15.239, 19.583], [-4.173, -13.529, 19.583], [-6.364, -11.82, 19.583], [0.552, -13.814, 19.583], [-1.64, -12.105, 19.583], [-3.831, -10.396, 19.583], [-2.665, -21.506, 19.583], [-1.298, -8.971, 19.583], [-0.132, -20.082, 19.583], [-5.198, -22.931, 19.583], [-5.028, -21.364, 21.818], [-2.494, -19.939, 21.818], [-4.686, -18.23, 21.818], [-6.877, -16.521, 21.818], [0.039, -18.515, 21.818], [-2.152, -16.806, 21.818], [-4.344, -15.096, 21.818], [-6.535, -13.387, 21.818], [0.381, -15.381, 21.818], [-1.811, -13.672, 21.818], [-4.002, -11.962, 21.818], [-6.193, -10.253, 21.818], [-1.469, -10.538, 21.818], [-3.66, -8.829, 21.818], [-1.127, -7.404, 21.818]]}, "notes_on_the_results": {"warnings": ["The ceramic's top, from which the height is taken, is at its highest B, and 0.20 Å above the bare face's. Of the atoms in its outer 1 Å, 4 of 12 B have risen by 0.11 to 0.75 Å and 5 of 12 B have sunk by 0.11 to 0.42 Å. The rest have kept their heights within 0.1 Å."]}, "run_times": ["search of a film's placings with PET-MAD (156 atoms): 112 s on 16 vCPUs (AMD EPYC).", "r²SCAN+rVV10 relaxation of a slab, 5 runs (60 to 156 atoms): 46 to 375 s each on 16 vCPUs (Intel Xeon)."]}